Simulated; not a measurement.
{"formula": "Cu12Sb3AsS16", "space_group": "Amm2", "property": "electric field gradients and quadrupole couplings", "method": {"name": "r²SCAN", "program": "dft", "known_error": "In our tests on 74 crystals, 83 quadrupole couplings of various elements lay typically 10% from the measured ones, and within 25% four times in five, though small ones can be far off."}, "notes": ["The gradients are for atoms at rest. Vzz is the tensor's principal value of largest size. A coupling is the size of eQVzz/h, for the isotope's tabulated quadrupole moment Q (Stone, IAEA, INDC(NDS)-0833, 2021). A site's number counts its element's sites in the structure's order.", "Spin–orbit coupling is left out, which can move the gradients at and beside Sb. In our tests it moved some heavy elements' by next to nothing, and Bi's in Bi₂Se₃ by over half.", "The remaining notes are on the crystal's structure and ground state.", "r²SCAN puts Cu's and Ag's filled d levels too high, so such a compound's gap is typically 0.6 to 1.1 eV too narrow, and can close."], "structure": {"cell": {"a": 15.115, "b": 7.553, "c": 10.681}, "sites": [["Cu", "2a", 0, 0, 0.0002], ["Cu", "2b", 0.5, 0, 0], ["Cu", "4c", 0.2559, 0, 0.4985], ["Cu", "8f", 0.1261, 0.2489, 0.2496], ["Cu", "8f", 0.379, 0.2481, 0.2489], ["Sb", "2a", 0, 0, 0.4998], ["Sb", "4c", 0.2506, 0, 0.9996], ["As", "2b", 0.5, 0, 0.4979], ["S", "4c", 0.1194, 0, 0.8684], ["S", "4c", 0.1332, 0, 0.37], ["S", "4c", 0.3783, 0, 0.3711], ["S", "4c", 0.3809, 0, 0.8673], ["S", "4d", 0, 0.2384, 0.1327], ["S", "4e", 0.5, 0.2515, 0.1215], ["S", "8f", 0.2521, 0.2392, 0.6321]], "relaxed_in": "r²SCAN", "starting_structure": "a calculated one from the Materials Project"}, "values": {"sites": {"Cu1": {"Vzz_1e21_V_per_m2": 2.4, "asymmetry": 0.01, "Vzz_axis": "along c", "isotope": "63Cu", "quadrupole_coupling_size_MHz": 12.8, "highest_NQR_line_MHz": 6.39}, "Cu2": {"Vzz_1e21_V_per_m2": 3.46, "asymmetry": 0.24, "Vzz_axis": "along c", "isotope": "63Cu", "quadrupole_coupling_size_MHz": 18.4, "highest_NQR_line_MHz": 9.3}, "Cu3": {"Vzz_1e21_V_per_m2": 2.86, "asymmetry": 0.13, "Vzz_axis": "at 59° to its shortest bond (to S)", "isotope": "63Cu", "quadrupole_coupling_size_MHz": 15.2, "highest_NQR_line_MHz": 7.62}, "Cu4": {"Vzz_1e21_V_per_m2": -1.5, "asymmetry": 0.15, "Vzz_axis": "along c", "isotope": "63Cu", "quadrupole_coupling_size_MHz": 8.0, "highest_NQR_line_MHz": 4.02}, "Cu5": {"Vzz_1e21_V_per_m2": -1.82, "asymmetry": 0.09, "Vzz_axis": "along c", "isotope": "63Cu", "quadrupole_coupling_size_MHz": 9.69, "highest_NQR_line_MHz": 4.85}, "Sb1": {"Vzz_1e21_V_per_m2": 0.88, "asymmetry": 0.62, "isotope": "121Sb", "quadrupole_coupling_size_MHz": 11.6, "highest_NQR_line_MHz": 3.27}, "Sb2": {"Vzz_1e21_V_per_m2": 0.47, "asymmetry": 0.15, "isotope": "121Sb", "quadrupole_coupling_size_MHz": 6.12, "highest_NQR_line_MHz": 1.83}, "As": {"Vzz_1e21_V_per_m2": -0.47, "asymmetry": 0.74, "isotope": "75As", "quadrupole_coupling_size_MHz": 3.51, "highest_NQR_line_MHz": 1.91}, "S1": {"Vzz_1e21_V_per_m2": 16.1, "asymmetry": 0.06, "isotope": "33S", "quadrupole_coupling_size_MHz": 27.0, "highest_NQR_line_MHz": 13.5}, "S2": {"Vzz_1e21_V_per_m2": 16.0, "asymmetry": 0.07, "isotope": "33S", "quadrupole_coupling_size_MHz": 26.9, "highest_NQR_line_MHz": 13.5}, "S3": {"Vzz_1e21_V_per_m2": 18.1, "asymmetry": 0.07, "isotope": "33S", "quadrupole_coupling_size_MHz": 30.4, "highest_NQR_line_MHz": 15.2}, "S4": {"Vzz_1e21_V_per_m2": 16.1, "asymmetry": 0.04, "isotope": "33S", "quadrupole_coupling_size_MHz": 27.0, "highest_NQR_line_MHz": 13.5}, "S5": {"Vzz_1e21_V_per_m2": 15.7, "asymmetry": 0.04, "isotope": "33S", "quadrupole_coupling_size_MHz": 26.4, "highest_NQR_line_MHz": 13.2}, "S6": {"Vzz_1e21_V_per_m2": 18.8, "asymmetry": 0.08, "isotope": "33S", "quadrupole_coupling_size_MHz": 31.6, "highest_NQR_line_MHz": 15.8}, "S7": {"Vzz_1e21_V_per_m2": 15.8, "asymmetry": 0.06, "isotope": "33S", "quadrupole_coupling_size_MHz": 26.5, "highest_NQR_line_MHz": 13.2}}}, "ground_state": {"method": "r²SCAN", "program": "dft", "energy_above_hull_meV_per_atom": 19, "magnetic_order": "none"}, "notes_on_the_results": {"notes": ["By Löwdin's projections, Cu1's d orbitals hold 9.76 electrons, and dxy + dx²−y² − (dxz + dyz)/2 − dz² is +0.05, with z along the axis of Vzz; Cu2's d orbitals hold 9.75 electrons, and dxy + dx²−y² − (dxz + dyz)/2 − dz² is +0.05, with z along the axis of Vzz; Cu3's d orbitals hold 9.76 electrons, and dxy + dx²−y² − (dxz + dyz)/2 − dz² is +0.05, with z along the axis of Vzz. These counts move charge from anions to cations, so they compare only between sites with like neighbours, and to about 0.03 electron. A positive imbalance makes Vzz more positive, but uneven p orbitals, which aren't counted, often outweigh it.", "At Sb1, Sb2, As, S1, S2, S3, S4, S5, S6 and S7, a coarser mesh of k-points may change the gradient by up to a quarter, or by 0.04 × 10²¹ V/m² where it is small."]}, "run_times": {"this_property": ["r²SCAN single point with electric field gradients, 2 runs (32 atoms): 37 s (96 k-points) and 57 s (192 k-points) on 16 vCPUs (AMD EPYC).", "r²SCAN single point (32 atoms, 180 k-points): 60 s on 16 vCPUs (AMD EPYC).", "Together these used 41 vCPU-minutes."]}}